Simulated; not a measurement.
{"formula": "Zr3TiO8", "space_group": "I-42m", "property": "surface energy and band edges", "of": {"face": "(1 0 1)", "terminations": ["O, with Zr at 0.23 Å beneath it as cut", "O, with Zr at 0.29 Å beneath it as cut"]}, "method": {"name": "r²SCAN on a slab, with HSE06 for the band edges that are marked so", "program": "dft", "known_error": "In our tests on ten faces, ionisation energies were on average 0.4 eV off in HSE06 and 0.8 in r²SCAN, and up to 1.1 and 1.7 too low (MgO), and seven faces' affinities 0.3 and 0.4 eV off on average, and up to 0.9 and 1.2; the surface energy is untested."}, "notes": ["The band edges are the crystal's own, and leave out the face's states in the gap, which either side may hold.", "The cut breaks 23.9 Zr–O (2.05 to 2.44 Å) and 3.4 Ti–O (2.66 Å) bonds per nm², for the two new faces together.", "The slab's two sides differ, so its energy and stress are their means, and any pair of numbers is in the order of the terminations.", "The slab is bare and stoichiometric. A learned potential (PET-OMat) chose its cut and starting positions, from which r²SCAN relaxed it, with its middle held. A reconstruction may have been missed.", "The remaining notes are on the crystal's structure and ground state.", "In a wide-gap oxide of Ti, V, Nb, Ta, Mo or W, the gap in r²SCAN is typically 0 to 15% below the measured edge of absorption, by our tests."], "caution": "Some of these results are doubtful; see the notes after them.", "values": {"mean_surface_energy_J_per_m2": 1.49, "ionisation_energy_eV": [6.64, 6.3], "electron_affinity_eV": [2.76, 2.42], "ionisation_energy_hse06_eV": [7.34, 6.97], "electron_affinity_hse06_eV": [2.21, 1.84], "filled_surface_states_above_valence_top_eV": 0.13, "empty_surface_states_below_conduction_bottom_eV": 0.22, "mean_tensile_surface_stress_averaged_over_directions_N_per_m": 1.4, "outer_atoms_move_out_from_slab_middle_A": [{"O": 0.07}, {"O": 0.0}]}, "structure": {"cell": {"a": 5.041, "c": 10.462}, "sites": [["Zr", "2a", 0, 0, 0], ["Zr", "4d", 0, 0.5, 0.25], ["Ti", "2b", 0, 0, 0.5], ["O", "8i", 0.2073, 0.2073, 0.1572], ["O", "8i", 0.2222, 0.2222, 0.4085]], "relaxed_in": "r²SCAN", "starting_structure": "a calculated one from the Materials Project", "slab": {"atoms": 60, "thickness_A": 22.7, "surface_cell": {"a": 5.04, "b": 6.33, "gamma": 113.5}}}, "ground_state": {"method": "r²SCAN", "program": "dft", "energy_above_hull_meV_per_atom": 22, "magnetic_order": "none"}, "notes_on_the_results": {"notes": ["The surface stress isn't converged with thickness: a thinner slab gives 2.3 N/m."]}, "run_times": {"this_property": ["The learned potential PET-OMat, first guess at the structure, which DFT may not use (12 atoms): 7 s on 4 vCPUs (Intel Xeon).", "The learned potential PET-OMat, screening and relaxations of candidate slabs, 3 runs (at most 128 atoms): from 2.4 min (1 face) to 7.1 min (12 faces) on 16 vCPUs, summing to 12 min.", "r²SCAN single point, 8 runs: from 9 s (12 atoms, 80 k-points) to 28 s (36 atoms, 16 k-points, cell with vacuum) on 4 vCPUs, summing to 2.2 min.", "r²SCAN single point, 6 runs (cell with vacuum): from 16 s (96 atoms, 2 k-points) to 78 s (144 atoms, 6 k-points) on 16 vCPUs (AMD EPYC), summing to 3.8 min.", "r²SCAN single point (96 atoms, 6 k-points, cell with vacuum): 4 s on one H100 GPU.", "r²SCAN relaxation in a fixed cell, 6 runs (cell with vacuum): from 12 s (24 atoms, 16 k-points, 5 steps) to 3.5 min (144 atoms, 6 k-points, 10 steps) on 16 vCPUs, summing to 6.0 min.", "r²SCAN single point with band energies, 3 runs (cell with vacuum): from 22 s (36 atoms, 16 k-points, bands at 24 k-points) to 3.8 min (144 atoms, 6 k-points, bands at 17 k-points) on 16 vCPUs (AMD EPYC), summing to 5.1 min.", "r²SCAN single point with band energies (12 atoms, 75 k-points, bands at 1 k-point): 6 s on 4 vCPUs (AMD EPYC).", "HSE06 single point with band energies (12 atoms, 75 k-points, bands at 6 k-points): 37 s on 16 vCPUs (Intel Xeon).", "HSE06 single point, 3 runs (cell with vacuum): from 68 s (24 atoms, 9 k-points) to 23 min (96 atoms, 2 k-points) on 16 vCPUs (AMD EPYC), summing to 29 min.", "Together these used 15 vCPU-hours and 4 s of an H100.", "These runs were for 3 cuts of its faces together."]}}